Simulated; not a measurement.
{"formula": "Li4MnV3O8", "space_group": "C2/m", "property": "band gap", "method": {"name": "HSE06, without phonons or spin–orbit coupling", "program": "dft", "known_error": "In our tests on 44 magnetic insulators of 3d metals, HSE06 missed the measured gap, mostly an edge of absorption, by 0.7 eV on average, and was usually too wide."}, "notes": ["Whether the gap is direct is left open, since the calculated cell is nearly 4 copies of a smaller one, whose bands it folds together.", "HSE06 can hold up moments and open a false gap in a compound that is really a metal, as many with one d electron or a mixed valence are.", "The remaining notes are on the crystal's structure and ground state.", "r²SCAN+U can choose the wrong magnetic order, or give one to a crystal that really has none."], "caution": "The crystal's structure or ground state is in some doubt; see the notes after the results.", "values": {"band_gap_eV": 2.2, "gap_type": null, "least_direct_gap_eV": null, "sizes_of_the_largest_moments_within_atomic_spheres_μB": {"Mn": 3.31, "V": 1.52}}, "structure": {"cell": {"a": 10.381, "b": 5.78, "c": 5.832, "beta": 124.54}, "sites": [["Li", "2a", 0, 0, 0], ["Li", "2b", 0, 0.5, 0], ["Li", "4f", 0.25, 0.25, 0.5], ["Mn", "2c", 0, 0, 0.5], ["V", "2d", 0, 0.5, 0.5], ["V", "4e", 0.25, 0.25, 0], ["O", "4i", 0.2575, 0, 0.773], ["O", "4i", 0.2558, 0, 0.2433], ["O", "8j", 0.0062, 0.2439, 0.7369]], "relaxed_in": "r²SCAN+U (U = 1.7 eV on Mn and 1 eV on V)", "starting_structure": "a calculated one from the Materials Project"}, "ground_state": {"method": "r²SCAN+U", "program": "dft", "energy_above_hull_meV_per_atom": 33, "band_gap_eV": 0.72, "magnetic_order": "ferrimagnetic", "kind_of_order_is_decided_in_this_method": false}, "notes_on_the_results": {"notes": ["The remaining notes are on the crystal's structure and ground state.", "The magnetic order is undecided, since the lowest states are too close to rank with confidence.", "Against the structure on which the magnetic orders were first compared, the lowest one's relaxation shifts atoms by up to 0.06 Å."]}, "run_times": {"this_property": ["HSE06 single point with band energies (16 atoms, 48 k-points, bands at 5 k-points, spin-polarised): 47 s on 16 vCPUs (Intel Xeon)."]}}